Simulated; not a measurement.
{"material": "amorphous Ta₅₅Ge₄₀Zn₅ oxide", "family": "optical oxide films and glasses", "design": {"base": "Ta", "second": "Zn", "second_percent": 5, "third": "Ge", "third_percent": 40, "fourth": null, "fourth_percent": 0}, "nominal_atomic_percent": {"Ge": 12.4, "O": 68.99, "Ta": 17.05, "Zn": 1.55}, "method": "One cell of this glass, which learned potentials quenched from the melt and DFT then relaxed. One cell's values scatter about the glass's. Springs kept the hot anions from pairing. So fast a quench leaves more disorder than a real glass has, and the composition may really crystallise or unmix. VASP then calculated the cells in r²SCAN+rVV10 at one k-point, without spin. A cell counts as relaxed if no force is over 0.15 eV/Å. A learned potential proposes how the ions follow a strain or a field, and directions in which it slides are pinned. That can leave one cell's modulus a fifth too high. The moduli are Voigt's averages, an upper bound. Neighbours are counted within 1.32 times the cation's usual distance to its three nearest anions, and their means are over the cations. The mean bond length averages each kind of bond's median. The formation energy is from the elements' crystals and molecules, whose runs had their own cutoff and k-meshes, with no correction. The electrons' responses are plain r²SCAN's. The spectrum is of independent electrons on a finer mesh, with the empty bands raised by HSE06's shift. Tauc's line is fitted where α is 30,000 to 200,000 per cm, and no gap is given where it ends well below the cells' lowest transitions. The index is at 633 nm, from ε∞ in a finite field, with that spectrum's dispersion.", "check_against_measurements": {"summary": "Against measurements on dense films and bulk glasses of oxides and oxynitrides, this method's mean error, and its root-mean-square error in a change, were: density 1% low and 5% (45 cases); Young's modulus 18% low and 21% (29 cases); index 1% high and 3% (34 cases); dielectric constant κ 3% low and 37% (76 cases); Tauc gap 13% low and 23% (31 cases, and 1 with no value). Over amorphous materials of all sorts, they were 1% high and 2% for 50 bond lengths, and 1% high and 13% for 53 coordination numbers. No formation energy or thermal conductivity was compared.", "properties": {"density": {"bar": "met", "least_change_taken_as_resolved": "12%"}, "Young's modulus": {"bar": "missed, with an error in a change of 21% (23% among films), against a bar of 11% and 64% for predicting no change", "least_change_taken_as_resolved": "26%"}, "refractive index": {"bar": "missed, with an error in a change of 4.1% among films, against a bar of 3.5% and 19% for predicting no change", "least_change_taken_as_resolved": "7%"}, "dielectric constant κ": {"bar": "missed, with an error in a change of 37% (45% among films), against a bar of 15% and 90% for predicting no change", "least_change_taken_as_resolved": "57%"}, "Tauc gap": {"bar": "missed, with an error in a change of 23%, against a bar of 9% and 39% for predicting no change", "least_change_taken_as_resolved": "26%"}, "mean bond length": {"bar": "missed, with an error in a change of 2.7% among films, against a bar of 2% and 22% for predicting no change", "least_change_taken_as_resolved": "4%"}, "mean coordination number": {"bar": "missed, with an error in a change of 13% (15% among films), against a bar of 10% and 69% for predicting no change", "least_change_taken_as_resolved": "17%"}}}, "atoms_in_the_cell": {"Ge": 12, "O": 71, "Ta": 18, "Zn": 2}, "density_g_per_cm3": 5.875, "youngs_modulus_gpa": 65.498, "mean_coordination": 4.781, "mean_bond_length_angstrom": 1.879, "formation_energy_ev_per_atom": -2.506, "bulk_modulus_gpa": 45.571, "shear_modulus_gpa": 25.982, "failures": [], "structure_from_the_learned_potential": {"cubic_cell_side_angstrom": 11.509, "positions_angstrom": {"Ge": [[4.261, 9.172, 2.519], [3.962, 6.211, 3.517], [11.041, 0.986, 6.454], [5.292, 5.602, 8.859], [8.503, 9.69, 10.807], [8.682, 10.95, 7.875], [10.688, 5.08, 1.691], [1.014, 3.198, 3.289], [2.241, 1.285, 5.451], [4.826, 1.458, 7.049], [6.407, 2.474, 4.772], [0.984, 1.091, 10.709]], "O": [[1.051, 0.078, 6.141], [10.103, 0.943, 4.965], [5.141, 6.198, 7.25], [9.892, 9.194, 0.14], [6.496, 2.832, 1.841], [0.339, 4.815, 8.968], [0.694, 7.567, 9.944], [4.354, 1.261, 1.893], [2.508, 5.738, 4.347], [10.926, 4.284, 0.143], [4.386, 5.081, 2.277], [11.08, 6.658, 0.895], [9.403, 3.736, 8.667], [0.957, 9.186, 0.466], [1.667, 0.991, 0.789], [5.963, 1.366, 11.276], [8.433, 2.752, 11.37], [2.535, 2.807, 2.56], [10.383, 6.233, 4.622], [3.04, 10.278, 1.98], [9.207, 4.894, 2.546], [7.876, 3.178, 4.22], [5.968, 8.79, 6.122], [6.483, 0.786, 4.399], [11.04, 2.494, 2.637], [7.603, 6.868, 7.784], [1.876, 2.454, 9.985], [1.591, 9.389, 8.184], [4.969, 3.157, 4.041], [5.315, 6.59, 4.546], [1.563, 11.127, 10.008], [8.714, 9.686, 9.058], [5.587, 10.187, 9.76], [10.692, 8.414, 7.677], [0.875, 0.424, 3.223], [10.571, 9.592, 5.229], [10.072, 3.724, 5.602], [6.767, 4.763, 9.259], [5.153, 11.351, 6.499], [5.271, 8.859, 1.109], [0.513, 4.893, 2.929], [6.04, 2.601, 6.5], [3.425, 7.697, 2.779], [3.904, 4.543, 9.021], [1.859, 5.316, 11.133], [7.263, 8.448, 10.903], [9.602, 6.164, 10.085], [11.45, 2.358, 7.395], [0.542, 7.798, 3.095], [3.424, 8.869, 10.479], [8.236, 7.899, 5.304], [7.907, 10.612, 6.391], [7.782, 10.14, 3.811], [3.221, 0.586, 4.248], [3.169, 1.926, 6.774], [10.409, 11.236, 7.526], [4.973, 1.401, 8.79], [7.781, 0.752, 8.648], [4.086, 3.473, 0.219], [10.817, 1.247, 10.561], [5.127, 6.838, 10.099], [0.735, 5.249, 6.18], [5.11, 9.846, 3.846], [1.193, 8.0, 5.738], [7.776, 11.26, 11.24], [10.486, 10.253, 2.653], [1.189, 2.632, 4.957], [7.596, 5.503, 5.423], [9.395, 7.952, 2.564], [9.772, 5.719, 7.288], [8.915, 0.956, 2.109]], "Ta": [[0.767, 6.555, 4.56], [2.657, 0.562, 2.336], [6.259, 0.425, 9.748], [4.642, 3.161, 2.16], [9.172, 8.991, 4.091], [8.981, 4.741, 4.489], [11.044, 8.627, 1.617], [5.378, 8.566, 10.79], [7.598, 1.599, 0.888], [11.084, 4.278, 7.206], [8.518, 5.41, 8.783], [0.057, 5.917, 10.472], [1.677, 9.261, 10.149], [6.405, 6.996, 6.049], [10.52, 0.667, 3.148], [2.889, 3.932, 10.459], [0.363, 9.37, 6.736], [6.316, 10.54, 5.173]], "Zn": [[9.264, 7.568, 6.887], [10.036, 2.92, 10.336]]}}, "structure_relaxed_by_dft": {"cubic_cell_side_angstrom": 11.51, "positions_angstrom": {"Ge": [[4.258, 9.17, 2.509], [3.969, 6.206, 3.523], [11.029, 1.009, 6.46], [5.289, 5.571, 8.832], [8.502, 9.677, 10.795], [8.673, 10.963, 7.868], [10.686, 5.07, 1.682], [1.005, 3.198, 3.309], [2.247, 1.293, 5.463], [4.844, 1.464, 7.071], [6.408, 2.477, 4.765], [0.965, 1.082, 10.721]], "O": [[1.044, 0.092, 6.152], [10.085, 0.97, 4.971], [5.137, 6.191, 7.225], [9.905, 9.202, 0.122], [6.488, 2.861, 1.838], [0.365, 4.822, 8.96], [0.669, 7.58, 9.934], [4.362, 1.25, 1.915], [2.518, 5.72, 4.352], [10.925, 4.264, 0.13], [4.375, 5.089, 2.265], [11.087, 6.652, 0.89], [9.42, 3.71, 8.659], [0.955, 9.181, 0.454], [1.639, 1.006, 0.81], [5.938, 1.332, 11.314], [8.4, 2.75, 11.348], [2.532, 2.8, 2.58], [10.39, 6.237, 4.595], [3.026, 10.276, 1.979], [9.196, 4.889, 2.527], [7.885, 3.178, 4.22], [5.979, 8.796, 6.102], [6.49, 0.79, 4.37], [11.024, 2.509, 2.649], [7.575, 6.849, 7.816], [1.825, 2.457, 9.989], [1.619, 9.403, 8.175], [4.965, 3.172, 4.045], [5.343, 6.592, 4.523], [1.592, 11.128, 10.039], [8.709, 9.672, 9.036], [5.604, 10.161, 9.754], [10.718, 8.464, 7.655], [0.868, 0.462, 3.259], [10.604, 9.634, 5.224], [10.092, 3.734, 5.598], [6.755, 4.709, 9.234], [5.175, 11.357, 6.506], [5.277, 8.859, 1.107], [0.512, 4.895, 2.933], [6.054, 2.608, 6.502], [3.418, 7.699, 2.798], [3.893, 4.524, 9.004], [1.847, 5.326, 11.139], [7.277, 8.424, 10.9], [9.601, 6.142, 10.093], [11.468, 2.373, 7.404], [0.538, 7.801, 3.092], [3.436, 8.843, 10.485], [8.272, 7.914, 5.358], [7.925, 10.63, 6.365], [7.794, 10.122, 3.809], [3.22, 0.567, 4.26], [3.18, 1.924, 6.789], [10.398, 11.27, 7.543], [4.973, 1.408, 8.813], [7.763, 0.757, 8.644], [4.044, 3.466, 0.227], [10.789, 1.208, 10.571], [5.147, 6.807, 10.078], [0.725, 5.29, 6.178], [5.117, 9.865, 3.823], [1.225, 8.022, 5.712], [7.783, 11.256, 11.226], [10.514, 10.253, 2.653], [1.195, 2.654, 4.986], [7.617, 5.513, 5.426], [9.396, 7.959, 2.562], [9.76, 5.727, 7.301], [8.919, 0.955, 2.095]], "Ta": [[0.781, 6.559, 4.559], [2.653, 0.564, 2.346], [6.257, 0.407, 9.769], [4.626, 3.162, 2.157], [9.197, 8.985, 4.108], [8.995, 4.742, 4.476], [11.049, 8.627, 1.614], [5.383, 8.535, 10.785], [7.577, 1.606, 0.895], [11.091, 4.295, 7.213], [8.515, 5.376, 8.793], [0.058, 5.922, 10.475], [1.69, 9.255, 10.135], [6.424, 6.998, 6.044], [10.505, 0.67, 3.154], [2.862, 3.931, 10.448], [0.407, 9.399, 6.708], [6.323, 10.547, 5.159]], "Zn": [[9.22, 7.619, 7.016], [10.029, 2.898, 10.342]]}}, "run_times": ["melt and quench on the learned potential PET-MAD-S 1.6 (with VASP's single points, to correct its pressure), 6 runs (96 to 103 atoms): 6,453 to 13,986 s each on 4 vCPUs (AMD EPYC, Intel Xeon).", "r²SCAN+rVV10 relaxation in VASP, 6 runs (96 to 103 atoms): 1,163 to 2,686 s each on 16 vCPUs (AMD EPYC, Intel Xeon).", "r²SCAN response to a field in VASP, 4 runs (96 to 101 atoms): 2,306 to 3,760 s each on 16 vCPUs (AMD EPYC, Intel Xeon).", "r²SCAN+rVV10 force constants in VASP, 4 runs (96 to 101 atoms): 1,050 to 1,915 s each on 16 vCPUs (AMD EPYC, Intel Xeon).", "r²SCAN+rVV10 elastic constants in VASP, with no result: 1,789 s on 16 vCPUs (AMD EPYC).", "HSE06 levels in VASP, 4 runs (96 to 101 atoms): 233 to 371 s each on 16 vCPUs (AMD EPYC, Intel Xeon).", "r²SCAN optical spectrum in VASP, 4 runs (96 to 101 atoms): 772 to 962 s each on 16 vCPUs (AMD EPYC, Intel Xeon).", "r²SCAN+rVV10 elastic constants in VASP, 5 runs (96 to 103 atoms): 1,470 to 3,455 s each on 16 vCPUs (AMD EPYC, Intel Xeon)."]}